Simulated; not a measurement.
{"material": "amorphous Ge₂₁S₇₉", "nominal_atomic_percent": {"Ge": 21.0, "S": 79.0}, "how_its_cells_were_made": "A learned potential (a NEP) cooled 6 melts of about 100 atoms (starting temperature 1200 K) at 0.7 K/ps, under 0.3 GPa, and another, PET-MAD, annealed them. VASP, in r²SCAN+rVV10 without spin, then relaxed each glass's atoms and volume at 0 K. The melts were cooled under a load, which was chosen to bring six trial glasses near their measured densities. So fast a quench leaves more disorder than a real glass has, and the composition may really crystallise or unmix.", "cell": "Number 4 of 6. One cell's values scatter about the glass's.", "atoms_in_the_cell": {"Ge": 21, "S": 79}, "structure": {"method": "A learned potential's quench, last relaxed in r²SCAN+rVV10 by our DFT code.", "cubic_cell_side_angstrom": 13.846, "positions_angstrom": {"Ge": [[6.18, 1.97, 1.67], [9.45, 12.72, 12.63], [6.81, 10.64, 13.52], [3.66, 13.22, 5.83], [6.39, 12.77, 6.5], [5.29, 4.84, 9.0], [11.47, 0.18, 1.42], [1.63, 1.64, 4.28], [3.13, 6.53, 1.14], [11.71, 2.13, 8.71], [0.35, 3.0, 6.56], [2.72, 5.76, 10.15], [5.23, 8.41, 0.51], [1.44, 11.31, 7.74], [7.31, 6.35, 6.61], [9.23, 2.44, 2.83], [9.04, 0.54, 7.07], [11.78, 7.46, 13.67], [8.92, 8.02, 5.01], [6.12, 0.09, 12.55], [1.94, 8.0, 7.43]], "S": [[2.97, 8.06, 4.22], [10.06, 9.92, 10.96], [8.15, 4.34, 2.33], [10.89, 2.32, 1.34], [7.26, 8.9, 8.82], [2.6, 13.5, 3.92], [7.21, 3.65, 0.6], [3.32, 6.96, 5.94], [10.0, 8.97, 6.8], [11.95, 12.22, 4.15], [9.48, 5.6, 12.48], [4.91, 11.36, 5.63], [8.54, 2.49, 6.07], [4.93, 0.53, 0.56], [8.82, 11.24, 0.32], [2.04, 12.13, 12.29], [1.74, 7.03, 2.94], [13.59, 2.28, 13.13], [13.03, 6.18, 1.19], [6.67, 8.59, 12.68], [8.25, 0.77, 12.66], [1.86, 2.67, 2.29], [1.58, 5.56, 12.11], [10.19, 2.58, 4.83], [5.84, 4.71, 6.83], [11.74, 8.06, 3.68], [9.45, 11.88, 10.56], [4.99, 1.23, 10.98], [1.0, 13.66, 11.39], [12.1, 9.65, 0.14], [5.27, 6.62, 1.8], [13.42, 11.92, 2.78], [11.19, 0.29, 7.53], [3.45, 3.9, 2.78], [8.46, 12.76, 5.67], [10.68, 3.99, 7.92], [3.17, 8.25, 13.54], [13.63, 0.0, 2.03], [13.39, 1.57, 5.03], [13.35, 10.18, 10.36], [5.02, 2.76, 3.43], [4.68, 6.8, 9.9], [11.53, 9.48, 9.64], [1.49, 1.65, 12.23], [6.69, 12.56, 8.7], [8.0, 7.06, 8.68], [5.65, 10.34, 1.55], [3.32, 3.81, 9.2], [9.85, 8.76, 3.11], [6.87, 3.84, 10.28], [0.08, 2.35, 8.66], [0.39, 9.49, 0.05], [12.35, 3.19, 11.79], [5.81, 11.84, 11.95], [8.62, 10.16, 7.62], [12.37, 6.64, 11.65], [11.18, 1.74, 10.85], [1.2, 11.33, 0.21], [9.58, 7.14, 0.02], [1.05, 6.72, 9.04], [0.72, 10.58, 5.74], [6.72, 8.15, 5.39], [9.11, 5.8, 5.38], [7.63, 0.55, 8.84], [13.65, 11.83, 9.18], [0.07, 8.74, 6.42], [2.36, 13.32, 7.63], [12.28, 5.27, 8.05], [2.88, 9.76, 8.44], [10.37, 12.69, 2.88], [5.29, 0.84, 6.21], [10.43, 6.48, 10.9], [11.92, 6.16, 2.94], [2.5, 2.88, 5.94], [2.68, 4.73, 13.63], [13.27, 5.04, 6.26], [11.54, 13.16, 13.22], [7.76, 0.79, 2.71], [5.58, 3.09, 11.68]]}}, "density": {"method": "The volume that VASP's r²SCAN+rVV10 gave after the learned potential's quench.", "known_error": "It was about 4% under the measured density in 32 chalcogenide glasses and films.", "g_per_cm3": 2.54}, "thermal_conductivity": {"method": "Calculated by the harmonic theory of Allen and Feldman, in r²SCAN+rVV10 without spin, by our plane-wave PAW DFT code. That relaxed the cell's atoms again at its volume, to 0.003 eV/Å, and found its force constants by perturbation theory, at 300 eV and Γ. They were interpolated to 4×4×4 wavevectors, with the long-ranged forces of the Born charges. A mode's diffusivity sums its couplings to the others by the heat flux, and we gave that sum's delta function a Gaussian's standard deviation of 0.64 meV, which is four spacings of the lower half of the modes. The modes have Bose–Einstein statistics, and the structure is frozen at every temperature. Anharmonicity, the long free paths of sound waves, any electrons' heat and a film's interfaces are left out.", "known_error": "It usually reads low, and it failed its check on changes. For about 35 chalcogenide glasses and films at room temperature, it gave a median of about 0.75 of the measured value, and 0.6 to 1.15 for eight in ten. Most bulk selenides read about 0.7, as did Ge₂Sb₂Te₅, the best-measured film, while one laboratory's films and two Te-rich glasses mostly read high. It followed the changes among bulk Ge–Ga–Se glasses, but among like tellurides it did worse than assuming none. Other temperatures are unchecked, and many such glasses soften or crystallise below 600 K.", "at_300_k_w_per_m_k": 0.174, "along_x_y_and_z_at_300_k_w_per_m_k": [0.177, 0.158, 0.186], "by_temperature_w_per_m_k": {"100 K": 0.145, "150 K": 0.159, "200 K": 0.167, "250 K": 0.171, "300 K": 0.174, "400 K": 0.176, "500 K": 0.178, "600 K": 0.179}}, "dielectric_response": {"method": "Perturbation theory in r²SCAN+rVV10 by our DFT code, on one shifted k-point, with the ions' part from the harmonic modes at Γ. One soft mode can dominate that part in a cell.", "known_error": "These weren't checked against measurements, and defect levels in a quenched cell's gap can inflate them. In 99 chalcogenide cells the electronic constant was a median 6% above that of a method in VASP, and the static one 9%.", "electronic_dielectric_constant": 4.68, "static_dielectric_constant": 5.77, "mean_born_charges_e": {"Ge": 2.47, "S": -0.66}}, "run_times": ["r²SCAN+rVV10 relaxation, perturbation theory with a field and Allen–Feldman sums in our DFT code (100 atoms): 449 s on 16 vCPUs (AMD EPYC)."]}